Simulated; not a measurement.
{"formula": "C8H18Cu2I2N2", "space_group": "P2_1/c", "property": "Bader charges", "method": {"name": "r²SCAN+rVV10, with Bader's analysis of the density", "program": "our DFT code", "known_error": "In our tests on over 100 crystals, our DFT code's and VASP's mean charges of an element differed by 0.01 e in the median, and by about 0.3 e at most, in perchlorates, where our DFT code's match a calculation with all the electrons."}, "notes": ["Sites are numbered by element in the order of the structure's list, and are given only where an element's atoms differ by 0.05 e or more.", "A Bader charge is not an oxidation state: in a salt it's usually smaller, and in an alloy it also counts how the atoms share the space.", "Our own script averages the atoms' charges, and gives any maximum of the density on a bond between two like atoms of a non-metal or metalloid to those atoms.", "The values leave out spin–orbit coupling.", "The remaining notes are on the crystal's structure and ground state.", "r²SCAN binds monovalent Cu in halides too weakly against divalent Cu and the metal, by 0.3 to 0.5 eV for each Cu atom in our tests against measurement. So it makes the real CuCl, CuBr and CuI unstable, and halides with less Cu too stable.", "r²SCAN+rVV10 puts Cu's and Ag's filled d levels too high, so such a compound's gap is typically 0.6 to 1.1 eV too narrow, and can close."], "structure": {"cell": {"a": 7.095, "b": 12.359, "c": 7.721, "beta": 92.04}, "sites": [["N", "4e", 0.1424, 0.0486, 0.3915], ["H", "4e", 0.017, 0.6903, 0.0725], ["H", "4e", 0.0793, 0.1321, 0.6215], ["H", "4e", 0.2423, 0.5413, 0.1089], ["H", "4e", 0.2358, 0.2294, 0.8449], ["H", "4e", 0.2631, 0.6065, 0.9046], ["H", "4e", 0.2576, 0.195, 0.1509], ["H", "4e", 0.3848, 0.117, 0.5142], ["H", "4e", 0.4212, 0.047, 0.3176], ["H", "4e", 0.461, 0.2403, 0.2688], ["Cu", "4e", 0.0411, 0.0228, 0.1461], ["C", "4e", 0.0121, 0.1141, 0.4939], ["C", "4e", 0.1719, 0.5559, 0.982], ["C", "4e", 0.3185, 0.2087, 0.2813], ["C", "4e", 0.3278, 0.1035, 0.3816], ["I", "4e", 0.2516, 0.6119, 0.488]], "relaxed_in": "r²SCAN+rVV10", "starting_structure": "a measured one from the Crystallography Open Database"}, "values": {"mean_charges_e": {"N": -1.07, "H": 0.03, "Cu": 0.4, "C": 0.22, "I": -0.46}, "charges_of_unlike_sites_e": {"H1": 0.06, "H2": 0.01, "H3": 0.03, "H4": 0.01, "H5": 0.05, "H6": 0.01, "H7": 0.01, "H8": 0.04, "H9": 0.04, "C1": 0.3, "C2": 0.3, "C3": -0.03, "C4": 0.31}, "mean_basin_volumes_Å3": {"N": 8.4, "H": 6.7, "Cu": 16.5, "C": 8.0, "I": 50.3}}, "ground_state": {"method": "r²SCAN+rVV10", "program": "our DFT code", "energy_above_hull_meV_per_atom": 133, "magnetic_order": "none"}, "run_times": {"this_property": ["Our DFT code, r²SCAN+rVV10 single point with Bader charges (64 atoms, 60 k-points): 30 s on 16 vCPUs (AMD EPYC)."]}}